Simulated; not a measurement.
{"formula": "Sm3Tl5", "space_group": "Cmcm", "property": "surface energy and work function", "of": {"face": "(0 0 1)", "terminations": ["SmTl3, with Tl at 2.20 Å beneath it as cut", "Tl, with 2 Sm at 0.44 Å beneath it as cut"]}, "method": {"name": "r²SCAN on a slab", "program": "our DFT code", "known_error": "In our r²SCAN tests, work functions were 0.2 eV too low on average and up to 0.7 (37 faces of 16 crystals), and five elements' mean surface energies within 21% of measurement; compounds' are untested."}, "notes": ["The surface stress is rough: in our test on one face of a metal, it went from 0.8 to 1.9 N/m with the mesh and the thickness.", "The cut breaks 19.1 Sm–Tl (3.13 to 3.58 Å) and 7.2 Tl–Tl (3.13 to 3.30 Å) bonds per nm², for the two new faces together.", "The slab's two sides differ, so its energy and stress are their means, and any pair of numbers is in the order of the terminations.", "The slab is bare and stoichiometric. A learned potential (PET-OMat) chose its cut and starting positions, from which r²SCAN relaxed it, with its middle held. A reconstruction may have been missed, and no other thickness was tried.", "The values leave out spin–orbit coupling.", "The remaining notes are on the crystal's structure and ground state.", "Sm is calculated as trivalent, with its 4f electrons held in the core, so their moment and levels are left out. Its PAW file is pslibrary's, regenerated with an added f projector that was set by agreement with VASP.", "The ground state's values with spin–orbit coupling are our DFT code's without it, plus the changes that VASP finds in r²SCAN, since our DFT code can't add it with our PAW files that hold 4f electrons in the core."], "values": {"mean_surface_energy_J_per_m2": 0.87, "work_function_eV": [3.68, 3.6], "mean_tensile_surface_stress_averaged_over_directions_N_per_m": 1.3, "outer_atoms_move_out_from_slab_middle_A": [{"Sm": 0.01, "Tl": {"least": 0.11, "greatest": 0.55}}, {"Tl": -0.01}]}, "structure": {"cell": {"a": 10.158, "b": 8.235, "c": 10.56}, "sites": [["Sm", "4c", 0, 0.1233, 0.25], ["Sm", "8e", 0.2965, 0, 0], ["Tl", "4c", 0, 0.5076, 0.25], ["Tl", "8f", 0, 0.1938, 0.5413], ["Tl", "8g", 0.2179, 0.7931, 0.25]], "relaxed_in": "r²SCAN", "starting_structure": "a calculated one from the Materials Project", "slab": {"atoms": 16, "thickness_A": 10.6, "surface_cell": {"a": 6.54, "b": 6.54, "gamma": 101.9}}}, "ground_state": {"method": "r²SCAN", "program": "our DFT code", "energy_above_hull_meV_per_atom": 0, "magnetic_order_without_4f_moments": "none"}, "run_times": {"this_property": ["The learned potential PET-OMat, first guess at the structure, which DFT may not use (16 atoms): 8 s on 4 vCPUs (Intel Xeon).", "The learned potential PET-OMat, screening and relaxations of candidate slabs, 3 runs (at most 112 atoms): from 51 s (1 face) to 5.4 min (12 faces) on 16 vCPUs (AMD EPYC), summing to 7.4 min.", "Our DFT code, r²SCAN relaxation in a fixed cell, 5 runs (cell with vacuum): from 38 s (16 atoms, 36 k-points, 6 steps) to 2.1 min (32 atoms, 24 k-points, 7 steps) on 16 vCPUs (Intel Xeon), summing to 8.0 min.", "Our DFT code, r²SCAN single point, 8 runs: from 32 s (16 atoms, 567 k-points) to 2.1 min (32 atoms, 45 k-points, cell with vacuum) on 16 vCPUs (Intel Xeon), summing to 9.8 min.", "Together these used 6.7 vCPU-hours.", "These runs were for 5 cuts of its faces together."]}}